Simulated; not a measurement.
{"formula": "Zn2In2F7", "space_group": "C2/m", "property": "Bader charges", "method": {"name": "r²SCAN, with Bader's analysis of the density", "program": "our DFT code", "known_error": "In our tests on over 100 crystals, our DFT code's and VASP's mean charges of an element differed by 0.01 e in the median, and by about 0.3 e at most, in perchlorates, where our DFT code's match a calculation with all the electrons."}, "notes": ["A Bader charge is not an oxidation state: in a salt it's usually smaller, and in an alloy it also counts how the atoms share the space.", "Our own script averages the atoms' charges, and gives any maximum of the density on a bond between two like atoms of a non-metal or metalloid to those atoms.", "Electrons between the atoms, as in an electride, count as an atom's unless the density has a maximum there."], "caution": "The crystal's structure or ground state is in some doubt; see the notes after the results.", "structure": {"cell": {"a": 8.366, "b": 6.59, "c": 5.37, "beta": 92.4}, "sites": [["Zn", "4i", 0.2408, 0, 0.5286], ["In", "4g", 0, 0.2255, 0], ["F", "2c", 0, 0, 0.5], ["F", "4i", 0.4331, 0, 0.7653], ["F", "8j", 0.217, 0.284, 0.7287]], "relaxed_in": "r²SCAN", "starting_structure": "a calculated one from the Alexandria database"}, "values": {"mean_charges_e": {"Zn": 1.5, "In": 1.28, "F": -0.79}, "mean_basin_volumes_Å3": {"Zn": 9.2, "In": 18.9, "F": 13.1}}, "ground_state": {"method": "r²SCAN", "program": "our DFT code", "energy_above_hull_meV_per_atom": 102, "magnetic_order": "none"}, "notes_on_the_results": {"notes": ["The remaining notes are on the crystal's structure and ground state.", "In our runs, under 1% of the halogen-rich crystals that began from a measured structure were metals without moments. So the real crystal may distort, split its valences or take moments, and have a gap, though HSE06 seldom opened one in such a metal's own structure."]}, "run_times": {"this_property": ["Our DFT code, r²SCAN single point with Bader charges (11 atoms, 600 k-points): 16 s on 16 vCPUs (AMD EPYC)."]}}